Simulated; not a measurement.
{"formula": "Sr3PdPt8", "space_group": "R-3m", "property": "electric field gradients and quadrupole couplings", "method": {"name": "r²SCAN", "program": "our DFT code", "known_error": "These runs use's own PAW data, which differ from the ground state's."}, "notes": ["The gradients are for atoms at rest. Vzz is the tensor's principal value of largest size. A coupling is the size of eQVzz/h, for the isotope's tabulated quadrupole moment Q (Stone, IAEA, INDC(NDS)-0833, 2021). A site's number counts its element's sites in the structure's order.", "Spin–orbit coupling is left out, which can move the gradients at and beside Pt. In our tests it moved some heavy elements' by next to nothing, and Bi's in Bi₂Se₃ by over half."], "caution": "Some of these results are doubtful; see the notes after them.", "values": {"sites": {"Sr1": {"Vzz_1e21_V_per_m2": 8.38, "asymmetry": 0.0, "isotope": "87Sr", "quadrupole_coupling_size_MHz": 61.8, "highest_NQR_line_MHz": 10.3}, "Sr2": {"Vzz_1e21_V_per_m2": null}, "Pd": {"Vzz_1e21_V_per_m2": -10.0, "asymmetry": 0.0, "isotope": "105Pd", "quadrupole_coupling_size_MHz": 160, "highest_NQR_line_MHz": 48.1}, "Pt1": {"Vzz_1e21_V_per_m2": -10.8, "asymmetry": 0.0, "Vzz_axis": "along c"}, "Pt2": {"Vzz_1e21_V_per_m2": -18.3, "asymmetry": 0.51, "Vzz_axis": "at 41° to its shortest bond (to Pt)"}}}, "structure": {"cell": {"a": 5.484, "c": 26.683}, "sites": [["Sr", "3a", 0, 0, 0], ["Sr", "6c", 0, 0, 0.1404], ["Pd", "3b", 0, 0, 0.5], ["Pt", "6c", 0, 0, 0.3324], ["Pt", "18h", 0.1658, 0.8342, 0.2512]], "relaxed_in": "r²SCAN", "starting_structure": "a calculated one from the Open Quantum Materials Database"}, "ground_state": {"method": "r²SCAN", "program": "our DFT code", "energy_above_hull_meV_per_atom": 37, "magnetic_order": "none"}, "notes_on_the_results": {"notes": ["In 10²¹ V/m², Vzz comes out as +0.07 (asymmetry 0.00) at Sr2. That isn't given as a value, since it changes much with the k-points.", "By Löwdin's projections in our DFT code, Pt1's d orbitals hold 9.03 electrons, and dxy + dx²−y² − (dxz + dyz)/2 − dz² is +0.27, with z along the axis of Vzz; Pt2's d orbitals hold 8.99 electrons, and dxy + dx²−y² − (dxz + dyz)/2 − dz² is +0.20, with z along the axis of Vzz. These counts move charge from anions to cations, so they compare only between sites with like neighbours, and to about 0.03 electron. A positive imbalance makes Vzz more positive, but uneven p orbitals, which aren't counted, often outweigh it.", "The gradient at Pd, Pt1 and Pt2 is what is left of large parts that cancel. In our repeats of gradients over 0.3 × 10²¹ V/m² that passed our other checks, our DFT code's and VASP's sizes differed by over a quarter at 3 of 36 sites of Pd.", "At Sr1 and Pd, a coarser mesh of k-points may change the gradient by up to a quarter, or by 0.04 × 10²¹ V/m² where it is small.", "We haven't compared a gradient at Pt1 and Pt2 with measurement, so the known error doesn't cover it."]}, "run_times": {"this_property": ["Our DFT code, r²SCAN single point with electric field gradients (12 atoms, 864 k-points): 84 s on 4 vCPUs (Intel Xeon).", "Our DFT code, r²SCAN single point with electric field gradients on a coarser k-mesh as a check (12 atoms, 500 k-points): 53 s on 4 vCPUs (Intel Xeon).", "Our DFT code, r²SCAN single point (12 atoms, 500 k-points): 38 s on 4 vCPUs (AMD EPYC).", "Together these used 12 vCPU-minutes."]}}